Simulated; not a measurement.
{"formula": "Na2Li2SeS", "space_group": "P4mm", "property": "orbital make-up of the electronic states", "method": {"name": "r²SCAN, with Löwdin's projections of the states", "program": "our DFT code", "known_error": "In our tests on 61 crystals, our DFT code and VASP agreed within 0.05 eV on a centre and 1 point on a share nine times in ten, but another choice of orbitals often changes a share by 10 to 60% of itself, and typically moves a centre by 0.1 eV, or by 0.3 for an early metal's d and 0.7 for a metal's p."}, "notes": ["Our DFT code projects the states on free atoms' orbitals, made orthogonal by Löwdin's method, and our own script averages over energy, so counts and shares are approximate.", "A shell's centre is the mean energy of the middle 80% of its filled states, over all its element's atoms, and its marks are the means around their 10% and 90% points. Its count includes its share of the bonds, so a formally empty shell has one too.", "Energies are from the valence-band top, and states are counted down to −17 eV. A shell may have gaps between its marks, so its centre is a mean and needn't be a level. Weight in a distant band can pull a mark far out, and the centre too.", "The shares of the highest filled and the lowest empty state are means over any states that are degenerate with them. Those within 0.3 eV can differ, since a flatter band nearby can outweigh that state.", "These states are calculated without spin–orbit coupling, which would split Se 4p.", "The remaining notes are on the crystal's structure and ground state.", "The gap in r²SCAN is typically 20 to 30% too narrow, by our tests."], "caution": "Some of these results are doubtful; see the notes after them.", "values": {"filled_shells": {"Se 4p": {"electrons_per_atom": 5.4, "centre_eV": -1.19, "lower_mark_eV": -2.3, "upper_mark_eV": -0.3}, "S 3p": {"electrons_per_atom": 5.4, "centre_eV": -1.38, "lower_mark_eV": -2.4, "upper_mark_eV": -0.6}}, "shares_within_0.3_eV_of_the_valence_band_top_percent": {"Se 4p": 77, "S 3p": 20, "the rest": 2}, "shares_within_0.3_eV_of_the_conduction_band_bottom_percent": {"S 3p": 3, "Se 4p": 2, "the rest": 95}, "shares_of_the_highest_filled_state_percent": {"Se 4p": 69, "S 3p": 30, "the rest": 1}, "shares_of_the_lowest_empty_state_percent": {"S 3p": 1, "the rest": 99}}, "structure": {"cell": {"a": 4.103, "c": 6.654}, "sites": [["Na", "1a", 0, 0, 0], ["Na", "1b", 0.5, 0.5, 0.2984], ["Li", "2c", 0.5, 0, 0.6632], ["Se", "1a", 0, 0, 0.4345], ["S", "1b", 0.5, 0.5, 0.872]], "relaxed_in": "r²SCAN", "starting_structure": "a calculated one from the Open Quantum Materials Database"}, "ground_state": {"method": "r²SCAN", "program": "our DFT code", "energy_above_hull_meV_per_atom": 13, "magnetic_order": "none"}, "notes_on_the_results": {"notes": ["The rest of the states lies in shells that aren't named, such as most elements' outer s, or in no orbital, as between the atoms. At the conduction-band bottom it is so large that the named shells are a poor description. Most metals' empty p shells aren't projected on, so their neighbours' counts and shares take in part of that weight."]}, "run_times": {"this_property": ["Our DFT code, r²SCAN single point with density of states (6 atoms, 144 k-points, 1,764-point k-mesh for the density of states): 27 s on 4 vCPUs (Intel Xeon)."]}}